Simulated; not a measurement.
{"formula": "ScPt3", "space_group": "Pm-3m", "property": "a structure, formation energy and energy above competing phases from up to four learned potentials", "method": {"name": "a look by learned potentials, starting from the crystal as relaxed in r²SCAN", "program": "UPET 0.3.1; MACE 0.3.16; ASE 3.30", "run_in": "the learned potential PET-MAD", "as_run": ["Learned potentials relaxed the crystal again, with its symmetry kept, so the structure and all values here come from their relaxations and not from DFT's. They give no moments and no gap. This is PET-MAD's structure."], "in_general": "Up to four learned potentials, and not DFT, relax the crystal, its elements and its likeliest competing phases: PET-MAD 1.6 and PET-OMATPES, which learned r²SCAN, and PET-OMat and MACE-MPA-0, which learned PBE. The first that suits it gives the values. None has dispersion or tells magnetic orders apart. For nine in ten dense, nonmagnetic crystals, volume was within 1% of r²SCAN's, and energy above competing phases within 25 meV per atom. ASE relaxes each structure, and our own scripts compare their energies. A gas is taken as a solid, with a fixed correction to r²SCAN's gas in the potentials that learned that functional."}, "notes": ["potential | learned from | space group | volume (Å³ per atom) | formation energy (eV per atom) | height above the lowest mixture (meV per atom)", "Fixed settings of the potentials' relaxations of a crystal and its competing phases, unless a run says otherwise: BFGS moves the atoms and the cell together, in steps of up to 0.15 Å, until the forces are under 0.003 eV/Å or ten energies in a row lie within 0.04 meV per atom. It stops after 300 steps, or fewer in a cell of over 20 atoms, and has then settled only if its energy moved by under 2 meV per atom in the last fifth of those steps."], "structure": {"cell": {"a": 3.978}, "sites": [["Sc", "1a", 0, 0, 0], ["Pt", "3c", 0, 0.5, 0.5]], "relaxed_in": "r²SCAN", "starting_structure": "a measured one from the Crystallography Open Database"}, "values": {"volume_in_a_learned_potential_at_its_own_relaxed_structure_in_Å³_per_atom": 15.77, "formation_energy_in_a_learned_potential_at_its_own_relaxed_structures_in_eV_per_atom": -1.122, "energy_above_competing_phases_in_a_learned_potential_at_its_own_relaxed_structures_in_meV_per_atom": -140}, "notes_on_the_results": {"notes": ["Learned potentials relaxed the crystal again, with its symmetry kept, so the structure and all values here come from their relaxations and not from DFT's. They give no moments and no gap. This is PET-MAD's structure.", "Relaxed ScPt₃: space group Pm-3m, 4 atoms in the primitive cell, 15.77 Å³ per atom, 16.59 g/cm³", "{\"group\": \"Pm-3m\", \"cell\": {\"a\": 3.981}, \"sites\": [[\"Sc\", \"1a\", 0, 0, 0], [\"Pt\", \"3c\", 0, 0.5, 0.5]]}", "Neighbours: Sc has 12 Pt at 2.82 Å [cuboctahedron]. Pt has 4 Sc at 2.82 Å and 8 Pt at 2.82 Å [cuboctahedron]. The shortest Sc–Sc distance is 3.98 Å.", "PET-MAD | r²SCAN | Pm-3m | 15.77 | −1.122 | −140", "PET-OMATPES | r²SCAN | Pm-3m | 15.81 | −1.118 | −139", "PET-OMat | PBE | Pm-3m | 16.05 | −1.054 | −137", "MACE-MPA-0 | PBE | Pm-3m | 16.25 | −1.056 | −138", "Each potential's energies are on its own scale. It relaxed the elements too, and the listed phases that were likeliest to compete: 2 compounds of other formulas. In PET-MAD the energy above these competing phases is −140 meV per atom, which is the height above the mixture.", "In each potential, the lowest mixture is 50% ScPt₂ (from Alexandria, space group I4_1/amd) and 50% ScPt₅ (from Alexandria, space group Cmmm), by atoms.", "Relaxing the crystal took 2 steps in PET-MAD, 2 steps in PET-OMATPES (from PET-MAD's result), 3 steps in PET-OMat and 3 steps in MACE-MPA-0."]}, "run_times": {"this_calculation": ["The learned potentials MACE-MPA-0, PET-MAD, PET-OMat and PET-OMATPES, relaxation in each, 7 runs: from 14 s (4 atoms) to 29 s (12 atoms) on 4 vCPUs (AMD EPYC), summing to 2.9 min."]}}